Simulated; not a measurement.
{"material": "amorphous Sn₆₁Ge₂₅In₁₄ oxide", "nominal_atomic_percent": {"Ge": 8.53, "In": 4.78, "O": 65.87, "Sn": 20.82}, "how_its_cells_were_made": "The learned potential PET-MAD-S 1.6 cooled 6 melts of about 101 atoms (starting temperature 3400 to 3700 K) at 74 to 82 K/ps, with its pressure corrected to DFT's, to 45% of their starting temperature, and then to 300 K in a few ps. VASP, in r²SCAN+rVV10 without spin, then relaxed each glass's atoms and volume at 0 K. Springs kept the hot anions from pairing. So fast a quench leaves more disorder than a real glass has, and the composition may really crystallise or unmix.", "cell": "Number 3 of 6. One cell's values scatter about the glass's.", "atoms_in_the_cell": {"Ge": 9, "In": 4, "O": 66, "Sn": 21}, "structure": {"method": "A learned potential's quench, last relaxed in r²SCAN+rVV10 by our DFT code.", "cubic_cell_side_angstrom": 10.781, "positions_angstrom": {"Ge": [[9.43, 1.8, 0.96], [10.24, 4.75, 8.53], [3.67, 6.76, 0.07], [4.67, 0.77, 10.15], [6.46, 9.86, 8.24], [7.37, 10.25, 0.18], [8.7, 4.5, 0.27], [0.51, 7.48, 3.16], [8.24, 1.85, 8.75]], "In": [[3.14, 1.08, 7.27], [6.96, 6.69, 8.86], [6.38, 2.18, 2.24], [9.98, 9.56, 5.69]], "O": [[5.13, 7.17, 2.25], [4.44, 9.9, 2.81], [0.89, 5.7, 7.79], [2.21, 0.03, 3.12], [0.42, 8.01, 6.44], [10.39, 7.44, 1.68], [0.45, 6.22, 4.33], [7.19, 8.74, 9.52], [3.67, 10.56, 5.72], [1.22, 0.49, 8.18], [2.68, 6.37, 9.38], [0.07, 1.43, 10.57], [6.84, 3.52, 5.5], [0.05, 8.49, 9.18], [0.28, 0.47, 5.37], [9.62, 3.11, 8.05], [7.81, 1.01, 1.32], [10.42, 9.01, 3.69], [7.42, 7.32, 3.45], [3.12, 4.76, 6.37], [3.13, 0.52, 0.32], [3.44, 1.92, 9.12], [7.6, 3.69, 3.1], [5.64, 2.18, 10.74], [0.88, 9.79, 0.75], [7.69, 9.25, 1.71], [1.7, 2.67, 1.7], [5.61, 10.38, 0.44], [3.25, 7.29, 5.33], [4.88, 10.72, 8.55], [10.03, 5.22, 10.19], [7.31, 4.72, 9.72], [6.88, 2.4, 7.86], [5.71, 8.59, 4.88], [9.46, 0.57, 8.17], [10.09, 0.71, 2.33], [9.21, 10.12, 10.77], [10.77, 3.13, 3.98], [5.41, 5.6, 4.4], [10.51, 4.42, 6.01], [5.23, 6.2, 10.26], [7.27, 0.39, 9.39], [4.34, 2.18, 2.57], [2.44, 2.2, 4.42], [1.17, 3.65, 9.28], [8.84, 1.87, 5.67], [5.75, 8.34, 7.5], [8.52, 2.61, 10.31], [9.07, 5.95, 7.82], [2.8, 4.76, 3.7], [1.62, 2.69, 6.81], [2.19, 7.99, 2.85], [7.1, 10.51, 6.71], [5.46, 4.3, 1.6], [9.6, 3.46, 1.48], [8.61, 8.04, 6.01], [3.4, 3.83, 10.73], [6.26, 5.94, 6.95], [4.65, 4.26, 8.33], [3.06, 5.89, 1.5], [3.45, 8.46, 0.16], [8.46, 5.62, 4.95], [6.11, 0.91, 4.11], [4.67, 2.24, 6.13], [7.98, 5.78, 1.21], [2.92, 8.86, 7.79]], "Sn": [[6.71, 1.56, 6.0], [6.11, 8.82, 2.88], [3.35, 3.85, 1.98], [2.75, 9.66, 1.55], [0.1, 10.39, 9.61], [1.96, 2.23, 10.51], [6.71, 5.54, 2.68], [4.18, 8.7, 6.29], [9.87, 9.39, 1.74], [2.65, 4.55, 8.36], [1.58, 3.96, 5.15], [10.0, 6.42, 6.04], [3.63, 6.63, 3.53], [5.18, 4.3, 6.28], [4.0, 0.83, 4.02], [0.85, 1.44, 3.39], [8.85, 3.66, 4.74], [1.46, 7.65, 8.17], [6.95, 7.04, 5.42], [10.67, 1.69, 6.96], [5.43, 4.1, 10.22]]}}, "density": {"method": "The volume that VASP's r²SCAN+rVV10 gave after the learned potential's quench.", "known_error": "It was 4% from the measured density (root mean square) in 45 oxide glasses and dense films.", "g_per_cm3": 6.18}, "thermal_conductivity": {"method": "Calculated by the harmonic theory of Allen and Feldman, in r²SCAN+rVV10 without spin, by our plane-wave PAW DFT code. That relaxed the cell's atoms again at its volume, to 0.003 eV/Å, and found its force constants by perturbation theory, at 500 eV and Γ. They were interpolated to 4×4×4 wavevectors, with the long-ranged forces of the Born charges. A mode's diffusivity sums its couplings to the others by the heat flux, and we gave that sum's delta function a Gaussian's standard deviation of 1.1 meV, which is four spacings of the lower half of the modes. The modes have Bose–Einstein statistics, and the structure is frozen at every temperature. Anharmonicity, the long free paths of sound waves, any electrons' heat and a film's interfaces are left out.", "known_error": "It usually reads low, and it failed its check on films. For about 55 bulk oxide glasses at room temperature, it gave a median 0.8 of the measured value, and 0.65 to 1.1 for eight in ten. About a quarter of those were measured as diffusivities, which we multiplied by our own heat capacities. For 19 oxide and nitride films the median was 0.8 too, but that range was 0.5 to 1.6, and it predicted the changes between one laboratory's films no better than assuming none. In–Zn and In–Ga–Zn oxides read 0.45 to 0.75, and no oxide of Hf or Zr could be checked. Other temperatures are nearly unchecked, and the cold values can be much lower still, as Si₃N₄'s was at 100 K.", "at_300_k_w_per_m_k": 0.795, "along_x_y_and_z_at_300_k_w_per_m_k": [0.807, 0.743, 0.836], "by_temperature_w_per_m_k": {"100 K": 0.421, "150 K": 0.567, "200 K": 0.67, "250 K": 0.743, "300 K": 0.795, "400 K": 0.86, "500 K": 0.896, "600 K": 0.917}}, "dielectric_response": {"method": "Perturbation theory in r²SCAN+rVV10 by our DFT code, on a shifted 2×2×2 mesh, with the ions' part from the harmonic modes at Γ. One soft mode can dominate that part in a cell.", "known_error": "These weren't themselves checked against measurements. In 356 oxide cells both constants were a median 2% above those of a method in VASP, whose static constant erred by about 25% against measured oxides. That one was 1.6 to 1.8 times too high for five of nine films with much La or Zr, and only 0.4 to 0.6 of the four highest measured constants, those of Nb₂O₅, SrTa₂O₆, LaLuO₃ and a bismuth borate.", "electronic_dielectric_constant": 4.15, "static_dielectric_constant": 14.4, "mean_born_charges_e": {"Ge": 3.74, "In": 3.43, "O": -2.03, "Sn": 4.12}}, "run_times": ["r²SCAN+rVV10 relaxation, perturbation theory with a field and Allen–Feldman sums in our DFT code (100 atoms): 652 s on 16 vCPUs (AMD EPYC)."]}